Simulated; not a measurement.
{"material": "amorphous Hf₄₆Zr₂₉Ba₂₅ oxide", "nominal_atomic_percent": {"Ba": 9.09, "Hf": 16.73, "O": 63.64, "Zr": 10.55}, "how_its_cells_were_made": "The learned potential PET-MAD-S 1.6 cooled 6 melts of about 100 atoms (starting temperature 4500 K) at 99 K/ps, with its pressure corrected to DFT's, to 45% of their starting temperature, and then to 300 K in a few ps. VASP, in r²SCAN+rVV10 without spin, then relaxed each glass's atoms and volume at 0 K. Springs kept the hot anions from pairing. So fast a quench leaves more disorder than a real glass has, and the composition may really crystallise or unmix.", "cells": 6, "density": {"method": "The volume that VASP's r²SCAN+rVV10 gave after the learned potential's quench.", "known_error": "It was 4% from the measured density (root mean square) in 45 oxide glasses and dense films.", "g_per_cm3": 6.89}, "thermal_conductivity": {"method": "Calculated by the harmonic theory of Allen and Feldman, in r²SCAN+rVV10 without spin, by our plane-wave PAW DFT code. That relaxed each cell's atoms again at its volume, to 0.003 eV/Å, and found its force constants by perturbation theory, at 500 eV and Γ. They were interpolated to 4×4×4 wavevectors, with the long-ranged forces of the Born charges. A mode's diffusivity sums its couplings to the others by the heat flux, and we gave that sum's delta function a Gaussian's standard deviation of 0.99 to 1 meV, which is four spacings of the lower half of the modes. The modes have Bose–Einstein statistics, and the structure is frozen at every temperature. Anharmonicity, the long free paths of sound waves, any electrons' heat and a film's interfaces are left out.", "known_error": "It usually reads low, and it failed its check on films. For about 55 bulk oxide glasses at room temperature, it gave a median 0.8 of the measured value, and 0.65 to 1.1 for eight in ten. About a quarter of those were measured as diffusivities, which we multiplied by our own heat capacities. For 19 oxide and nitride films the median was 0.8 too, but that range was 0.5 to 1.6, and it predicted the changes between one laboratory's films no better than assuming none. In–Zn and In–Ga–Zn oxides read 0.45 to 0.75, and no oxide of Hf or Zr could be checked. Other temperatures are nearly unchecked, and the cold values can be much lower still, as Si₃N₄'s was at 100 K.", "numerical_tests": "In tests on three to fourteen oxide cells each, other k-points, a higher cutoff or HSE06 moved the value at 300 K by under 2%. Twice the atoms moved Al₂O₃'s by 2%, and SiO₂'s by −1 ± 8%. VASP's force constants, with our own sum, agreed within 3% in two cells.", "cautions": ["Some of these results are doubtful; see the notes after them."], "at_300_k_w_per_m_k": 0.653, "its_standard_error_over_the_cells": 0.02, "by_cell_at_300_k_w_per_m_k": {"1": 0.637, "2": 0.588, "3": 0.658, "4": 0.648, "5": 0.675, "6": 0.714}, "thermal_diffusivity_at_300_k_mm2_per_s": 0.301, "by_temperature_w_per_m_k": {"100 K": 0.348, "150 K": 0.464, "200 K": 0.55, "250 K": 0.61, "300 K": 0.653, "400 K": 0.706, "500 K": 0.735, "600 K": 0.752}, "notes_on_the_results": {"cautions": ["In cells 4 and 5, some interpolated modes away from Γ are imaginary, and are left out."]}}, "minimum_thermal_conductivity": {"method": "Cahill and Pohl's formula, for comparison, with the speeds of sound from Voigt's averages of VASP's r²SCAN+rVV10 elastic constants. For those a learned potential proposed how the ions follow a strain.", "known_error": "For about 75 oxides and nitrides, the value at 300 K was a median 1.0 times the measured one, and 0.7 to 1.6 for eight in ten. Such cells' Young's moduli average about a fifth under the measured ones, so the speeds are probably a tenth low.", "longitudinal_and_transverse_speeds_km_per_s": [4.3, 2.24], "at_300_k_w_per_m_k": 0.75, "at_high_temperature_w_per_m_k": 0.8}, "thermodynamics": {"method": "Our harmonic sums over the same r²SCAN+rVV10 modes of our DFT code, at constant volume.", "known_error": "They weren't checked against measurements. They leave out anharmonicity, expansion, the glass transition and the configurational entropy.", "heat_capacity_j_per_g_k": {"100 K": 0.145, "150 K": 0.207, "200 K": 0.255, "250 K": 0.29, "300 K": 0.315, "400 K": 0.346, "500 K": 0.364, "600 K": 0.374}, "vibrational_entropy_at_300_k_j_per_k_and_mole_of_atoms": 22.6, "zero_point_energy_mev_per_atom": 62.0}, "vibrations": {"method": "Our sums over the same harmonic r²SCAN+rVV10 modes and Allen–Feldman diffusivities of our DFT code, with the cells pooled. A participation ratio is 1 where all atoms share a mode's energy equally.", "known_error": "They weren't checked against measurements. In four cells of various glasses, VASP's wavenumbers agreed within about 5 cm⁻¹ (root mean square). So small a cell describes the lowest band poorly, and overstates a localised mode's participation ratio.", "columns": ["per cent of the modes", "their mean diffusivity in mm²/s", "per cent of the conductivity at 300 K", "their mean participation ratio at Γ", "per cent of the infrared intensity at Γ, by the Born charges of every cell"], "by_wavenumber_per_cm": {"0 to 50": [3.0, 0.665, 8.3, 0.15, 0.2], "50 to 100": [11.0, 0.402, 18.5, 0.21, 1.0], "100 to 150": [10.7, 0.34, 14.9, 0.28, 2.1], "150 to 200": [9.0, 0.268, 9.7, 0.33, 3.5], "200 to 250": [8.0, 0.228, 7.1, 0.33, 5.1], "250 to 300": [7.6, 0.244, 6.8, 0.34, 11.3], "300 to 350": [6.8, 0.265, 6.3, 0.33, 14.3], "350 to 400": [6.6, 0.283, 6.1, 0.31, 13.6], "400 to 450": [6.9, 0.275, 5.7, 0.28, 12.4], "450 to 500": [6.6, 0.268, 4.9, 0.29, 10.7], "500 to 550": [6.3, 0.262, 4.3, 0.26, 9.9], "550 to 600": [5.3, 0.258, 3.2, 0.25, 7.6], "600 to 650": [3.4, 0.21, 1.5, 0.22, 4.1], "650 to 700": [2.8, 0.244, 1.3, 0.25, 1.5], "700 to 750": [3.4, 0.189, 1.1, 0.19, 1.3], "750 to 800": [2.0, 0.099, 0.3, 0.11, 1.0], "800 to 850": [0.6, 0.03, 0.0, 0.04, 0.4]}}, "dielectric_response": {"method": "Perturbation theory in r²SCAN+rVV10 by our DFT code, on a shifted 2×2×2 mesh, with the ions' part from the harmonic modes at Γ. One soft mode can dominate that part in a cell, so these are medians over every cell.", "known_error": "These weren't themselves checked against measurements. In 356 oxide cells both constants were a median 2% above those of a method in VASP, whose static constant erred by about 25% against measured oxides. That one was 1.6 to 1.8 times too high for five of nine films with much La or Zr, and only 0.4 to 0.6 of the four highest measured constants, those of Nb₂O₅, SrTa₂O₆, LaLuO₃ and a bismuth borate.", "electronic_dielectric_constant": 3.96, "static_dielectric_constant": 18.5, "mean_born_charges_e": {"Ba": 2.81, "Hf": 4.72, "O": -2.44, "Zr": 4.75}}, "run_times": ["r²SCAN+rVV10 relaxation, perturbation theory with a field and Allen–Feldman sums in our DFT code, 6 runs (96 to 102 atoms): 702 to 863 s each on 16 vCPUs (AMD EPYC)."]}